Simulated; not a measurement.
{"formula": "ThCo2P2", "space_group": "P4/nmm", "property": "Bader charges", "method": {"name": "r²SCAN, with Bader's analysis of the density", "program": "our DFT code", "known_error": "In our tests on over 100 crystals, our DFT code's and VASP's mean charges of an element differed by 0.01 e in the median, and by about 0.3 e at most, in perchlorates, where our DFT code's match a calculation with all the electrons."}, "notes": ["Sites are numbered by element in the order of the structure's list, and are given only where an element's atoms differ by 0.05 e or more.", "A Bader charge is not an oxidation state: in a salt it's usually smaller, and in an alloy it also counts how the atoms share the space.", "Our own script averages the atoms' charges, and gives any maximum of the density on a bond between two like atoms of a non-metal or metalloid to those atoms.", "Electrons between the atoms, as in an electride, count as an atom's unless the density has a maximum there.", "The values leave out spin–orbit coupling.", "The remaining notes are on the crystal's structure and ground state.", "r²SCAN can give a metal moments that are too large, or that the real one lacks, and can choose the wrong order."], "caution": "The crystal's structure or ground state is in some doubt; see the notes after the results.", "structure": {"origin_choice": 2, "cell": {"a": 4.028, "c": 9.042}, "sites": [["Th", "2c", 0.25, 0.25, 0.2494], ["Co", "2a", 0.75, 0.25, 0], ["Co", "2c", 0.25, 0.25, 0.6084], ["P", "2b", 0.75, 0.25, 0.5], ["P", "2c", 0.25, 0.25, 0.8702]], "relaxed_in": "r²SCAN", "starting_structure": "a calculated one from the Materials Project"}, "values": {"mean_charges_e": {"Th": 1.85, "Co": -0.1, "P": -0.82}, "charges_of_unlike_sites_e": {"Co1": -0.06, "Co2": -0.14, "P1": -0.63, "P2": -1.01}, "mean_basin_volumes_Å3": {"Th": 19.3, "Co": 11.5, "P": 15.6}}, "ground_state": {"method": "r²SCAN", "program": "our DFT code", "energy_above_hull_meV_per_atom": 0, "magnetic_order": "antiferromagnetic", "kind_of_order_is_decided_in_this_method": false}, "notes_on_the_results": {"notes": ["The remaining notes are on the crystal's structure and ground state.", "Learned potentials relaxed some other structures of this formula and put them higher, and DFT didn't calculate them, so one may still be lower.", "The magnetic order is undecided, since the lowest states are too close to rank with confidence."]}, "run_times": {"this_property": ["Our DFT code, r²SCAN single point with Bader charges (20 atoms, 288 k-points, spin-polarised): 55 s on 16 vCPUs (AMD EPYC)."]}}